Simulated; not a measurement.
{"formula": "Y2Pt3Si5", "space_group": "Ibam", "property": "electric field gradients and quadrupole couplings", "method": {"name": "r²SCAN", "program": "dft", "known_error": "These runs use's own PAW data, which differ from the ground state's."}, "notes": ["The gradients are for atoms at rest. Vzz is the tensor's principal value of largest size. A site's number counts its element's sites in the structure's order.", "Spin–orbit coupling is left out, which can move the gradients at and beside Pt. In our tests it moved some heavy elements' by next to nothing, and Bi's in Bi₂Se₃ by over half."], "caution": "Some of these results are doubtful; see the notes after them.", "values": {"sites": {"Y": {"Vzz_1e21_V_per_m2": -4.7, "asymmetry": 0.32}, "Pt1": {"Vzz_1e21_V_per_m2": -9.34, "asymmetry": 0.15, "Vzz_axis": "along a"}, "Pt2": {"Vzz_1e21_V_per_m2": -2.08, "asymmetry": 0.81, "Vzz_axis": "at 24° to its shortest bond (to Si)"}, "Si1": {"Vzz_1e21_V_per_m2": -1.59, "asymmetry": 0.63}, "Si2": {"Vzz_1e21_V_per_m2": -2.87, "asymmetry": 0.44}, "Si3": {"Vzz_1e21_V_per_m2": 3.05, "asymmetry": 0.49}}}, "structure": {"cell": {"a": 9.968, "b": 11.325, "c": 6.015}, "sites": [["Y", "8j", 0.2301, 0.371, 0], ["Pt", "4a", 0, 0, 0.25], ["Pt", "8j", 0.114, 0.6368, 0], ["Si", "4b", 0.5, 0, 0.25], ["Si", "8g", 0, 0.2291, 0.25], ["Si", "8j", 0.15, 0.1133, 0]], "relaxed_in": "r²SCAN", "starting_structure": "a calculated one from the Alexandria database"}, "ground_state": {"method": "r²SCAN", "program": "dft", "energy_above_hull_meV_per_atom": 0, "magnetic_order": "none"}, "notes_on_the_results": {"notes": ["At Pt2, a coarser mesh of k-points changes the gradient by 8%.", "By Löwdin's projections in the DFT code, Pt1's d orbitals hold 8.98 electrons, and dxy + dx²−y² − (dxz + dyz)/2 − dz² is +0.03, with z along the axis of Vzz; Pt2's d orbitals hold 8.91 electrons, and dxy + dx²−y² − (dxz + dyz)/2 − dz² is 0.00, with z along the axis of Vzz. These counts move charge from anions to cations, so they compare only between sites with like neighbours, and to about 0.03 electron. A positive imbalance makes Vzz more positive, but uneven p orbitals, which aren't counted, often outweigh it.", "The gradient at Pt1 and Pt2 is what is left of large parts that cancel.", "At Y, Si1, Si2 and Si3, a coarser mesh of k-points may change the gradient by up to a quarter, or by 0.04 × 10²¹ V/m² where it is small.", "We haven't compared a gradient at Pt1 and Pt2 with measurement, so the known error doesn't cover it.", "Where the asymmetry is near 1, Vzz's sign and axis say little."]}, "run_times": {"this_property": ["r²SCAN single point with electric field gradients (20 atoms, 576 k-points): 2.2 min on 4 vCPUs (Intel Xeon).", "r²SCAN single point with electric field gradients on a coarser k-mesh as a check (20 atoms, 288 k-points): 80 s on 4 vCPUs (Intel Xeon).", "r²SCAN single point (20 atoms, 288 k-points): 20 s on 16 vCPUs (AMD EPYC).", "Together these used 19 vCPU-minutes."]}}